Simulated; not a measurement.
{"formula": "MgSnTeO6", "space_group": "P321", "property": "band gap under pressure", "method": {"name": "r²SCAN, from cells of slightly less and more volume with the shape and atoms relaxed, at 0 K", "program": "dft", "known_error": "In our tests of r²SCAN on nine mostly stiff crystals without moments, the gap's dE/d ln V was on average 1.0 eV from the measured one and its dE/dP 7 meV per GPa, though a soft crystal's error per GPa can be many times that."}, "notes": ["The slopes leave out spin–orbit coupling, which can change them.", "The remaining notes are on the crystal's structure and ground state.", "The gap in r²SCAN is typically 20 to 30% too narrow, by our tests."], "values": {"gap_slope_with_pressure_meV_per_GPa": 47.2, "gap_slope_with_log_volume_eV": -6.91, "least_direct_gap_slope_with_log_volume_eV": -6.86, "hydrostatic_bulk_modulus_GPa": 146}, "structure": {"cell": {"a": 8.748, "c": 4.696}, "sites": [["Mg", "3e", 0.3669, 0, 0], ["Sn", "3f", 0.6979, 0, 0.5], ["Te", "1a", 0, 0, 0], ["Te", "2d", "1/3", "2/3", 0.4879], ["O", "6g", 0.0937, 0.2105, 0.2246], ["O", "6g", 0.1227, 0.5845, 0.2639], ["O", "6g", 0.2211, 0.454, 0.7173]], "relaxed_in": "r²SCAN", "starting_structure": "a guess, made by putting other elements into another crystal's structure, and relaxing or resizing it with learned potentials"}, "ground_state": {"method": "r²SCAN", "program": "dft", "energy_above_hull_meV_per_atom": 0, "band_gap_eV": 2.94, "band_gap_with_spin_orbit_eV": 2.94, "magnetic_order": "none"}, "notes_on_the_results": {"notes": ["With 2% less and more volume (steps of 0.02 in ln V), and the shape and atoms relaxed, the pressure changes by +3.06 and −2.79 GPa, which is a bulk modulus of 146 GPa. Each 1% of volume changes a by 0.24% and c by 0.51%.", "The r²SCAN gap changes by +138 meV when squeezed and by −138 meV when stretched, so dE/d ln V is −6.91 eV and dE/dP is 47.2 meV per GPa.", "The least direct gap changes by +137 meV when squeezed and by −137 meV when stretched, so its dE/d ln V is −6.86 eV and its dE/dP is 46.9 meV per GPa."]}, "run_times": {"this_property": ["r²SCAN relaxation in a fixed cell, 5 runs (27 atoms, 180 k-points): from 19 s (2 steps) to 34 s (5 steps) on 16 vCPUs (AMD EPYC), summing to 2.2 min.", "r²SCAN single point with band energies (27 atoms, 36 k-points, bands at 26 k-points): 9 s on 16 vCPUs (AMD EPYC).", "r²SCAN single point with band energies, 2 runs (27 atoms, 36 k-points, bands at 16 k-points): 23 to 25 s each on 4 vCPUs (AMD EPYC).", "Together these used 41 vCPU-minutes."]}}